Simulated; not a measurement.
{"formula": "HoPdGa", "space_group": "Pnma", "property": "electric field gradients and quadrupole couplings", "method": {"name": "r²SCAN", "program": "our DFT code", "known_error": "In our tests on 74 crystals, 83 quadrupole couplings of various elements lay typically 10% from the measured ones, and within 25% four times in five, though small ones can be far off."}, "notes": ["The gradients are for atoms at rest. Vzz is the tensor's principal value of largest size. A coupling is the size of eQVzz/h, for the isotope's tabulated quadrupole moment Q (Stone, IAEA, INDC(NDS)-0833, 2021).", "The gradient at Pd is what is left of large parts that cancel. In our repeats of gradients over 0.3 × 10²¹ V/m² that passed our other checks, our DFT code's and VASP's sizes differed by over a quarter at 3 of 36 sites of Pd and 12 of 55 of Pt.", "In our tests on five metals of lanthanides with 4f in the core, each relaxed in both codes, our DFT code's and VASP's gradients at atoms other than the lanthanide and Pt differed by up to a quarter, and small ones and their asymmetries by more.", "Any hyperfine field from the 4f moments of Ho is left out.", "The remaining notes are on the crystal's structure and ground state.", "Ho is calculated as trivalent, with its 4f electrons held in the core, so their moment and levels are left out. Its PAW file is pslibrary's, regenerated with an added f projector that was set by agreement with VASP."], "caution": "Some of these results are doubtful; see the notes after them.", "structure": {"cell": {"a": 6.884, "b": 4.431, "c": 7.552}, "sites": [["Ho", "4c", 0.0162, 0.25, 0.2004], ["Pd", "4c", 0.2829, 0.25, 0.9056], ["Ga", "4c", 0.179, 0.25, 0.5773]], "relaxed_in": "r²SCAN", "starting_structure": "a calculated one from the Materials Project"}, "values": {"sites": {"Ho": {"Vzz_1e21_V_per_m2": null}, "Pd": {"Vzz_1e21_V_per_m2": 11.4, "asymmetry": 0.28, "isotope": "105Pd", "quadrupole_coupling_size_MHz": 183, "highest_NQR_line_MHz": 54.0}, "Ga": {"Vzz_1e21_V_per_m2": 7.39, "asymmetry": 0.14, "Vzz_axis": "along a (towards a neighbouring Pd)", "isotope": "69Ga", "quadrupole_coupling_size_MHz": 30.5, "highest_NQR_line_MHz": 15.3}}}, "ground_state": {"method": "r²SCAN", "program": "our DFT code", "energy_above_hull_meV_per_atom": 0, "magnetic_order_without_4f_moments": "none"}, "notes_on_the_results": {"notes": ["In 10²¹ V/m², Vzz comes out as +4.78 (asymmetry 0.42) at Ho. That isn't given as a value, since the 4f electrons are frozen as a round shell, which leaves out their own gradient.", "Among the atoms of Ga, Vzz lies along 2 different directions.", "By Löwdin's projections, Ga's p orbital along the axis of Vzz holds 0.75 electrons, and the two across it 0.87 each on average. These counts move charge from anions to cations, so they compare only between sites with like neighbours, and to about 0.03 electron. In our tests an imbalance of under 0.2 electron followed the gradient poorly.", "At Pd, a coarser mesh of k-points may change the gradient by up to a quarter, or by 0.04 × 10²¹ V/m² where it is small.", "The remaining notes are on the crystal's structure and ground state.", "Learned potentials relaxed some other structures of this formula and put them higher, and DFT didn't calculate them, so one may still be lower."]}, "run_times": {"this_property": ["Our DFT code, r²SCAN single point with electric field gradients, 2 runs (12 atoms): 14 s (400 k-points) and 20 s (840 k-points) on 16 vCPUs (AMD EPYC).", "Our DFT code, r²SCAN single point (12 atoms, 400 k-points): 21 s on 16 vCPUs (AMD EPYC).", "Together these used 15 vCPU-minutes."]}}